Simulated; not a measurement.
{"formula": "RbSrErBr6", "space_group": "P-31c", "property": "effective masses", "method": {"name": "r²SCAN+rVV10 without spin–orbit coupling or phonons, as the bare bands' conductivity masses, averaged over each edge's carriers at 300 K", "program": "Our DFT code and BoltzTraP2 26.3.1"}, "notes": ["A carrier's mass is the harmonic mean over directions.", "The distance to the next band is the least at one k-point, among the states within 0.1 eV of the edge.", "Real 4f levels, which are left out, can lie within the gap, and then take the place of a band edge.", "Coordinates of k are in the reciprocal axes of the conventional cell.", "The remaining notes are on the crystal's structure and ground state.", "Er is calculated as trivalent, with its 4f electrons held in the core, so their moment and levels are left out. Its PAW file is pslibrary's, regenerated with an added f projector that was set by agreement with VASP.", "The gap in r²SCAN+rVV10 is usually too narrow, but the 4f levels that are left out, above all Pr's and Tb's, can really lie inside a wide gap, and make the real one narrower still."], "caution": "Some of these results are doubtful; see the notes after them.", "values": {"electron_mass_mₑ": 4.7, "electron_masses_by_direction_mₑ": {"in the ab plane": 3.5, "along c": 16}, "electron_density_of_states_mass_mₑ": 7.8, "effective_density_of_conduction_states_at_300_K_per_cm3": 5.5e+20, "conduction_bottom_at": "M", "distance_to_the_next_conduction_band_eV": 0.0, "hole_mass_mₑ": 5.1, "hole_masses_by_direction_mₑ": {"in the ab plane": 17, "along c": 2.1}, "hole_density_of_states_mass_mₑ": 11, "effective_density_of_valence_states_at_300_K_per_cm3": 9e+20, "valence_top_at": "near k = (0.2, 0, 0)", "distance_to_the_next_valence_band_eV": 0.0}, "structure": {"cell": {"a": 7.61, "c": 13.783}, "sites": [["Rb", "2b", 0, 0, 0], ["Sr", "2c", "1/3", "2/3", 0.25], ["Er", "2d", "2/3", "1/3", 0.25], ["Br", "12i", 0.0264, 0.3857, 0.6322]], "relaxed_in": "r²SCAN+rVV10", "starting_structure": "a calculated one from the Alexandria database"}, "ground_state": {"method": "r²SCAN+rVV10", "program": "our DFT code", "energy_above_hull_meV_per_atom": 33, "magnetic_order_without_4f_moments": "none"}, "notes_on_the_results": {"notes": ["HSE06 puts the conduction bottom at Γ, so the electrons' masses may differ from these.", "HSE06 puts the valence top at Γ, so the holes' masses may differ from these."], "on_the_method": {"known_error": "We have no test on bands as narrow as its electrons' and holes', whose masses depend strongly on the functional, and whose real carriers often hop as small polarons."}}, "run_times": {"this_property": ["Our DFT code, r²SCAN+rVV10 single point with band energies, 6 runs (18 atoms, 18 k-points): from 10 s (bands at 12 k-points) to 52 s (bands at 320 k-points) on 16 vCPUs (Intel Xeon), summing to 3.1 min.", "Our DFT code, r²SCAN+rVV10 single point with band energies (18 atoms, 18 k-points, bands at 1 k-point): 18 s on 4 vCPUs (Intel Xeon).", "BoltzTraP2, band interpolation and Boltzmann transport (18 atoms, 19 bands, 337 irreducible k-points): 8 s on 4 vCPUs (AMD EPYC).", "Together these used 52 vCPU-minutes."]}}